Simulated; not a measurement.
{"formula": "SnHPO3", "space_group": "Cc", "property": "band gap under pressure", "method": {"name": "r²SCAN+rVV10, from cells of slightly less and more volume with the shape and atoms relaxed, at 0 K", "program": "dft", "known_error": "In our tests of r²SCAN on nine mostly stiff crystals without moments, the gap's dE/d ln V was on average 1.0 eV from the measured one and its dE/dP 7 meV per GPa, though a soft crystal's error per GPa can be many times that."}, "notes": ["Its molecules, chains or layers are only weakly bound to one another, so the modulus, and any slope per GPa, is rough.", "The slopes leave out spin–orbit coupling, which can change them.", "The remaining notes are on the crystal's structure and ground state.", "The gap in r²SCAN+rVV10 is typically 20 to 30% too narrow, by our tests."], "values": {"gap_slope_with_pressure_meV_per_GPa": -131, "gap_slope_with_log_volume_eV": 2.3, "least_direct_gap_slope_with_log_volume_eV": 2.37, "hydrostatic_bulk_modulus_GPa": 17.6}, "structure": {"cell": {"a": 7.053, "b": 12.112, "c": 4.649, "beta": 122.48}, "sites": [["Sn", "4a", 0, 0.1333, 0], ["H", "4a", 0.055, 0.44, 0.5662], ["P", "4a", 0.3983, 0.1381, 0.8413], ["O", "4a", 0.0363, 0.2803, 0.2772], ["O", "4a", 0.2231, 0.0745, 0.5239], ["O", "4a", 0.2953, 0.1937, 0.0248]], "relaxed_in": "r²SCAN+rVV10", "starting_structure": "a measured one from the Crystallography Open Database"}, "ground_state": {"method": "r²SCAN+rVV10", "program": "dft", "energy_above_hull_meV_per_atom": 6, "band_gap_eV": 3.76, "band_gap_with_spin_orbit_eV": 3.72, "magnetic_order": "none"}, "notes_on_the_results": {"notes": ["With 2% less and more volume (steps of 0.02 in ln V), and the shape and atoms relaxed, the pressure changes by +0.38 and −0.32 GPa, which is a bulk modulus of 17.6 GPa. Each 1% of volume changes a by 0.20%, b by 0.36% and c by 0.14%, and the angles too.", "The r²SCAN+rVV10 gap changes by −45 meV when squeezed and by +47 meV when stretched, so dE/d ln V is 2.30 eV and dE/dP is −130.9 meV per GPa.", "The least direct gap changes by −47 meV when squeezed and by +48 meV when stretched, so its dE/d ln V is 2.37 eV and its dE/dP is −134.7 meV per GPa."]}, "run_times": {"this_property": ["r²SCAN+rVV10 relaxation in a fixed cell, 7 runs (12 atoms, 216 k-points): from 10 s (1 step) to 26 s (7 steps) on 16 vCPUs (AMD EPYC), summing to 2.4 min.", "r²SCAN+rVV10 single point with band energies, 3 runs (12 atoms): from 7 s (60 k-points, bands at 73 k-points) to 7 s (63 k-points, bands at 56 k-points) on 16 vCPUs (AMD EPYC), summing to 21 s.", "Together these used 44 vCPU-minutes."]}}